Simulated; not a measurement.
{"formula": "VRhIrZn", "space_group": "Pmm2", "property": "magnetocrystalline anisotropy and orbital moments", "method": {"name": "r²SCAN with spin–orbit coupling, in the projected form, by second variation, summed by tetrahedra, without the spins' canting", "program": "dft", "known_error": "On 20 ferromagnetic metals in our tests, given their measured structures and orders, it had the measured easy direction for 16 and the anisotropy constant within a factor of two for 10, but another order can reverse its sign. r²SCAN has no unique form for spins that can tilt. On 60 random magnets with small cells, in the DFT code but with smearing, older PAW data and coarser k-meshes, the spin–orbit part in its multicollinear form, which we trust less, differed from the projected form's by a median of 21%, and had the other sign for 6."}, "notes": ["These values belong to the calculated collinear order, which may well not be the real one, and another order would have others.", "With so heavy an element, second variation can be a third off a self-consistent result.", "An element's sites are numbered as they come in the structure.", "The remaining notes are on the crystal's structure and ground state.", "r²SCAN can give a metal moments that are too large, or that the real one lacks, and can choose the wrong order."], "caution": "Some of these results are doubtful; see the notes after them.", "structure": {"cell": {"a": 2.916, "b": 5.892, "c": 6.302}, "sites": [["V", "2g", 0, 0.2247, 0], ["Rh", "1c", 0.5, 0, 0.2667], ["Rh", "1d", 0.5, 0.5, 0.2278], ["Ir", "1c", 0.5, 0, 0.7379], ["Ir", "1d", 0.5, 0.5, 0.7727], ["Zn", "2g", 0, 0.2698, 0.4961]], "relaxed_in": "r²SCAN", "starting_structure": "a calculated one from the Alexandria database"}, "values": {"anisotropy_constant_MJ_per_m3": 0.2, "anisotropy_energy_meV_per_magnetic_atom": 0.069, "easy_axis": "c", "hard_axis": "b", "direction_is_clear_of_the_k_point_error": false, "spin_magnetisation_T": 0.2, "orbital_moments_μB": {"spins along c": {"V": 0.034, "Rh1": 0.005, "Rh2": 0.006, "Ir1": 0.011, "Ir2": 0.012}, "spins along a": {"V": 0.008, "Rh1": 0.005, "Rh2": -0.001, "Ir1": 0.019, "Ir2": 0.024}}}, "ground_state": {"method": "r²SCAN", "program": "dft", "energy_above_hull_meV_per_atom": 56, "magnetic_order": "ferromagnetic", "kind_of_order_is_decided_in_this_method": false}, "notes_on_the_results": {"notes": ["Spin–orbit coupling is added to the collinear state by second variation. In r²SCAN the spin moments within atomic spheres are V 0.87, Ir1 −0.03 μB.", "The easiest direction comes out as c. Spins along a cost 0.069 meV per magnetic atom more, and along b, the hardest, 0.201. The barrier between the first two is K = 0.204 MJ/m³, to within about 0.177 from the k-points and how they are summed. K is too near its error, so which direction is easier isn't settled.", "In meV per magnetic atom, the energy along a less that along c is made of +0.098 from spin–orbit coupling in second variation with smearing, −0.022 from removing the smearing and −0.008 from the dipolar fields between the atoms (without a sample's shape). Half the change in each element's spin–orbit energy is V −0.037, Rh +0.133, Ir −0.029, Zn +0.004. That splits what two elements cause together equally between them, and would add up to the first part if second order were exact.", "Orbital moments are means over a site's atoms, projected on orthogonalised (Löwdin) atomic orbitals, in second variation, and positive where parallel to the atom's spin.", "The anisotropy field 2|K|/M would be 2.59 T and the hardness 2.56, but no field, magnetic hardness or energy product is given as a value, since K's sign isn't settled.", "The dipolar part is summed over the spin density of the run without spin–orbit coupling. It leaves out each atom's field on itself, taking an atom to be all the points that lie nearest to it.", "In its projected form, r²SCAN sees the spin density only along the direction that is being tested, so a tilt of the spins away from that direction has no exchange field. Symmetry lets the spins cant when they lie along some of these directions. The projected form leaves out the energy of that canting, which can exceed the whole anisotropy, and reverse its sign.", "The finest k-mesh has 5,400 points. The directions' energies are summed on it by tetrahedra, which have no smearing but converge more slowly with the k-mesh. The density, the spin and orbital moments and the elements' shares have a Gaussian smearing of 0.1 eV. The PAW data and the cutoff, of 627 eV, are the defaults of the DFT code.", "The anisotropy is for 0 K, and includes the dipolar energy. We haven't tested the orbital moments against measurements. The anisotropy belongs to the distorted crystal, and can be quite different in space group P4mm, with which the relaxation began.", "The remaining notes are on the crystal's structure and ground state.", "The crystal's relaxation began in space group P4mm with 4 atoms in the primitive cell, and didn't keep that symmetry.", "The magnetic order is undecided, since the lowest states are too close to rank with confidence."]}, "run_times": {"this_property": ["r²SCAN single point (16 atoms, 200 k-points, spin-polarised): 58 s on 16 vCPUs (Intel Xeon).", "NumPy and SciPy, dipolar sum over the spin density: 7 s on 16 vCPUs (Intel Xeon).", "r²SCAN single point with force-theorem magnetic anisotropy, continued from the converged state, 2 runs (16 atoms, 200 k-points, spin-polarised): 10 min (1,600-point k-mesh for the non-self-consistent bands) and 29 min (5,400-point k-mesh for the non-self-consistent bands) on 16 vCPUs (Intel Xeon).", "Together these used 11 vCPU-hours."]}}